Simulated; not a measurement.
{"formula": "Ba4CaZr5O15", "space_group": "I-42m", "property": "phonon spectrum", "method": {"name": "harmonic phonons by finite displacements in r²SCAN", "program": "Our DFT code for the forces and phonopy 4.13 for the interpolation, with our own scripts for the force constants and sums", "known_error": "In our tests of r²SCAN, 11 of 136 crystals with a measured structure had an imaginary mode, and in 7 crystals whose lowest mode was at 20i to 73i cm⁻¹, VASP's lay within 9 cm⁻¹ of it."}, "notes": ["The force constants are from frozen waves at 4 distinct wavevectors, on a superlattice that is at least 11 Å across.", "The LO–TO splitting is from Born charges and ε∞ found by perturbation theory in our DFT code with r²SCAN.", "The zone's boundary is listed only where a wave doubles the cell.", "The dispersion's lines are in the reciprocal axes of the conventional cell, and run from Γ up to the wave that doubles the primitive cell. A point with * is interpolated, which is least sure for the lowest branches, and can make a real mode imaginary. At ζ = 0 the longitudinal modes have their shift for that direction. Only the lowest and the highest modes are listed, and … stands for the rest.", "A negative frequency is an imaginary one.", "Wavevectors q are in the reciprocal axes of the conventional cell.", "The remaining notes are on the crystal's structure and ground state.", "The gap in r²SCAN is typically 20 to 30% too narrow, by our tests."], "caution": "Some of these results are doubtful; see the notes after them.", "structure": {"cell": {"a": 5.881, "c": 42.026}, "sites": [["Ba", "2a", 0, 0, 0], ["Ba", "2b", 0, 0, 0.5], ["Ba", "4e", 0, 0, 0.0999], ["Ba", "4e", 0, 0, 0.2011], ["Ba", "4e", 0, 0, 0.3988], ["Ca", "4e", 0, 0, 0.3002], ["Zr", "4d", 0, 0.5, 0.25], ["Zr", "8h", 0, 0.5, 0.0504], ["Zr", "8h", 0, 0.5, 0.1514], ["O", "4c", 0, 0.5, 0], ["O", "8h", 0, 0.5, 0.1009], ["O", "8h", 0, 0.5, 0.2007], ["O", "8i", 0.1954, 0.1954, 0.2541], ["O", "8i", 0.2051, 0.2051, 0.654], ["O", "8i", 0.2117, 0.2117, 0.85], ["O", "8i", 0.2298, 0.2298, 0.0504], ["O", "8i", 0.2299, 0.2299, 0.4497]], "relaxed_in": "r²SCAN", "starting_structure": "a calculated one from the Materials Project"}, "values": {"has_imaginary_modes": true, "most_imaginary_frequency_cm-1": -120, "most_imaginary_at": "Γ", "highest_frequency_cm-1": 807, "optical_frequencies_at_gamma_cm-1": [-120, -120, -98, -98, 53, 53, 54, 54, 78, 78, 82, 82, 86, 86, 89, 90, 91, 91, 91, 95, 99, 99, 100, 104, 104, 104, 107, 113, 116, 116, 117, 117, 122, 122, 122, 124, 124, 127, 127, 128, 128, 131, 131, 134, 144, 161, 162, 169, 171, 171, 176, 179, 181, 186, 186, 186, 190, 190, 201, 201, 207, 207, 211, 211, 211, 213, 216, 223, 223, 225, 227, 227, 228, 233, 236, 236, 241, 241, 249, 251, 257, 258, 259, 259, 271, 271, 274, 289, 289, 293, 293, 301, 301, 306, 306, 310, 314, 314, 347, 347, 357, 357, 363, 363, 367, 367, 380, 384, 384, 395, 398, 411, 412, 415, 416, 436, 448, 448, 454, 457, 470, 474, 474, 481, 481, 489, 496, 506, 506, 512, 512, 514, 526, 527, 538, 542, 564, 568, 681, 693, 730, 735, 768, 771, 786, 798, 807], "frequencies_at_zone_boundary_cm-1": {"q = (0, 0, 1)": [-120, -120, -98, -98, 28, 28, 31, 31, 56, 57, 70, 70, 72, 72, 86, 86, 88, 88, 90, 90, 90, 93, 93, 93, 97, 99, 101, 101, 101, 109, 109, 110, 118, 118, 118, 124, 124, 124, 124, 126, 126, 131, 131, 137, 137, 144, 147, 147, 151, 157, 157, 162, 167, 181, 182, 186, 186, 193, 193, 201, 201, 203, 203, 208, 208, 209, 211, 211, 212, 213, 225, 225, 226, 227, 227, 229, 232, 232, 233, 248, 248, 249, 251, 254, 254, 272, 272, 274, 282, 288, 288, 292, 292, 303, 303, 306, 306, 306, 314, 314, 347, 347, 358, 358, 361, 361, 368, 368, 381, 384, 384, 389, 392, 404, 407, 408, 418, 427, 430, 448, 448, 451, 454, 474, 474, 478, 481, 481, 486, 506, 506, 512, 512, 512, 526, 527, 538, 542, 564, 568, 674, 681, 693, 730, 758, 768, 772, 786, 799, 807], "q = (1/2, 0, 1/2)": [-99, -99, 60, 60, 77, 78, 79, 80, 81, 82, 85, 85, 88, 88, 89, 89, 90, 90, 91, 92, 92, 94, 95, 95, 97, 97, 98, 99, 102, 103, 112, 113, 126, 127, 142, 144, 144, 147, 149, 151, 154, 155, 157, 158, 160, 161, 162, 164, 165, 166, 169, 169, 175, 178, 183, 184, 190, 193, 195, 197, 200, 202, 206, 206, 217, 225, 227, 230, 231, 235, 242, 242, 246, 247, 251, 252, 254, 255, 257, 258, 259, 259, 260, 262, 267, 268, 278, 279, 289, 289, 291, 291, 299, 301, 302, 307, 313, 314, 316, 325, 327, 330, 332, 335, 336, 337, 342, 343, 358, 359, 408, 410, 412, 412, 415, 415, 418, 419, 427, 427, 462, 462, 474, 474, 492, 495, 497, 502, 506, 508, 517, 517, 521, 522, 533, 533, 538, 538, 543, 543, 706, 706, 748, 748, 759, 760, 767, 768, 774, 774], "q = (1/2, 1/2, 0)": [-78, -77, 81, 81, 85, 86, 87, 87, 87, 89, 89, 89, 89, 90, 90, 90, 90, 91, 93, 93, 96, 96, 97, 98, 101, 102, 103, 104, 104, 107, 109, 118, 122, 123, 125, 128, 130, 131, 131, 135, 136, 142, 144, 144, 145, 147, 150, 156, 164, 164, 166, 173, 176, 181, 190, 199, 200, 205, 207, 208, 218, 222, 223, 225, 226, 227, 227, 230, 231, 232, 232, 233, 234, 238, 240, 248, 251, 254, 254, 259, 268, 275, 277, 277, 279, 280, 281, 282, 284, 285, 286, 287, 287, 289, 292, 294, 298, 310, 317, 322, 323, 328, 336, 341, 344, 352, 366, 368, 368, 370, 415, 416, 422, 424, 424, 427, 431, 435, 437, 439, 445, 445, 451, 451, 468, 468, 473, 476, 490, 491, 498, 498, 500, 505, 528, 529, 534, 535, 543, 543, 695, 695, 735, 738, 749, 755, 762, 768, 770, 772]}, "dispersion_cm-1": {"(ζ, 0, 0)": {"ζ = 0": [-120, -110, -98, -97, 0, 0, 0, 53, 53, 54, 54, 78, 80, 82, 83, 85, 87, 89, "…", 768, 771, 786, 798, 807], "ζ = 1/2*": [-99, -99, 60, 60, 77, 78, 79, 80, 82, 82, 84, 85, 88, 88, 89, 89, "…", 761, 766, 768, 773, 774], "ζ = 1": [-120, -120, -98, -98, 28, 28, 31, 31, 56, 57, 70, 70, 72, 72, 86, 86, 88, 88, 90, 90, 90, 93, 93, 93, 97, 99, "…", 768, 772, 786, 799, 807]}, "(ζ, ζ, 0)": {"ζ = 0": [-120, -110, -98, -97, 0, 0, 0, 53, 53, 54, 54, 78, 80, 82, 83, 85, 87, 89, "…", 768, 771, 786, 798, 807], "ζ = 1/4*": [-95, -76, -53, -40, 63, 70, 72, 74, 80, 81, 83, 85, 86, 87, 88, "…", 758, 764, 779, 781, 793], "ζ = 1/2": [-78, -77, 81, 81, 85, 86, 87, 87, 87, 89, 89, 89, 89, 90, 90, 90, 90, 91, "…", 755, 762, 768, 770, 772]}, "(0, 0, ζ)": {"ζ = 0": [-120, -120, -98, -98, 0, 0, 0, 53, 53, 54, 54, 78, 78, 82, 82, 85, 85, 89, 90, 91, 91, 91, 95, 99, 99, 102, "…", 768, 771, 786, 798, 807], "ζ = 1/2*": [-120, -120, -98, -98, 15, 15, 29, 42, 42, 63, 63, 76, 76, 78, 83, 83, 86, 86, 90, 91, 91, 93, 97, 97, 97, "…", 768, 771, 786, 798, 807], "ζ = 1": [-120, -120, -98, -98, 28, 28, 31, 31, 56, 57, 70, 70, 72, 72, 86, 86, 88, 88, 90, 90, 90, 93, 93, 93, 97, 99, "…", 768, 772, 786, 799, 807]}}, "density_of_states": {"bin_width_cm-1": 50, "percent_of_modes": [1, 15, 12, 11, 11, 12, 7, 3, 7, 5, 7, 1, 0, 1, 2, 3, 0], "percent_imaginary": 1.9}, "mean_frequency_cm-1": null, "zero_point_energy_meV_per_atom": null, "vibrational_entropy_J_per_K_mol_atoms": null, "isochoric_heat_capacity_J_per_K_mol_atoms": null}, "ground_state": {"method": "r²SCAN", "program": "our DFT code", "energy_above_hull_meV_per_atom": 29, "magnetic_order": "none"}, "notes_on_the_results": {"notes": ["There are imaginary modes at 4 of the 4 wavevectors that were calculated. The lowest calculated mode is 120i cm⁻¹ at Γ. It has 66% of its kinetic energy on O and 33% on Ca, and moves the atoms mostly perpendicular to c. O moves furthest. So the crystal would distort at 0 K, unless zero-point motion prevents it. Heat can make such a structure stable, which harmonic phonons can't show.", "The optical frequencies at Γ are without the shift of the longitudinal modes, which takes none above the highest.", "The sums over the modes don't count as values, since they need every mode to be real. With every imaginary mode, which is 1.9% of all, taken as a real one of the same size, the sums over the zone give a mean frequency of 286 cm⁻¹, a zero-point energy of 53.1 meV per atom, and at 298 K an entropy of 24.7 and a heat capacity of 20.7 J/(K·mol of atoms). The lowest gap in the spectrum runs from 568 to 674 cm⁻¹.", "The remaining notes are on the crystal's structure and ground state.", "Learned potentials relaxed some other structures of this formula and put them higher, and DFT didn't calculate them, so one may still be lower."]}, "run_times": {"this_property": ["Our DFT code, r²SCAN single point, 196 runs: from 52 s (50 atoms, 4×4×4 k-mesh) to 7.4 min (100 atoms, 32 k-points) on 16 vCPUs, summing to 9.2 h.", "Our DFT code, r²SCAN DFPT permittivity and Born charges with their ground state (50 atoms, 25 k-points, further k-points of its own for the field's response): 90 s on 16 vCPUs (Intel Xeon).", "phonopy, phonon spectrum and thermal properties from given force constants (50 atoms): 16 s on 4 vCPUs (AMD EPYC).", "phonopy, phonon density of states from given force constants (50 atoms): 7 s on 4 vCPUs (AMD EPYC).", "phonopy, phonon dispersion from given force constants (50 atoms): 3 s on 4 vCPUs (AMD EPYC).", "Together these used 147 vCPU-hours."]}}